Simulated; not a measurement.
{"formula": "C26H18N4", "space_group": "P-1", "property": "spin–orbit splittings at the band edges", "method": {"name": "r²SCAN with spin–orbit coupling", "program": "dft", "known_error": "In our tests on 11 semiconductors with no atom heavier than tellurium, r²SCAN's split-off energies were typically 5% under the measured ones (in Carrier and Wei, arXiv:cond-mat/0403409), while its gaps are usually too narrow, and its spin splittings have had only one test against measurement (Sakano et al., arXiv:1205.3005)."}, "notes": ["The bands, and so the gap, were made self-consistent with spin–orbit coupling, with no atom moved.", "The crystal has an inversion, which with time reversal keeps every level twofold, so no band's spins are split.", "Coordinates of k are in the reciprocal axes of the conventional cell."], "caution": "The crystal's structure or ground state is in some doubt; see the notes after the results.", "structure": {"cell": {"a": 7.038, "b": 7.925, "c": 8.619, "alpha": 74.32, "beta": 86.18, "gamma": 91.18}, "sites": [["C", "2i", -0.0035, 0.4507, 0.1704], ["C", "2i", 0.0527, 0.3294, 0.0946], ["C", "2i", 0.0571, 0.3778, 0.9183], ["C", "2i", 0.1149, 0.2834, 0.6908], ["C", "2i", 0.1092, 0.1513, 0.1831], ["C", "2i", 0.3611, 0.8746, 0.8813], ["C", "2i", 0.38, 0.8852, 0.7173], ["C", "2i", 0.3864, 0.7049, 0.166], ["C", "2i", 0.4077, 0.7221, 0.9963], ["C", "2i", 0.43, 0.5545, 0.2754], ["C", "2i", 0.4476, 0.7455, 0.6643], ["C", "2i", 0.4759, 0.5779, 0.9429], ["C", "2i", 0.4974, 0.5907, 0.7747], ["H", "2i", 0.0066, 0.5792, 0.6989], ["H", "2i", 0.0278, 0.0508, 0.1477], ["H", "2i", 0.0876, 0.132, 0.3131], ["H", "2i", 0.2594, 0.1341, 0.152], ["H", "2i", 0.308, 0.9844, 0.9216], ["H", "2i", 0.3394, 1.003, 0.6303], ["H", "2i", 0.3311, 0.8142, 0.2062], ["H", "2i", 0.4058, 0.5407, 0.4037], ["H", "2i", 0.4644, 0.7553, 0.5361], ["N", "2i", 0.1107, 0.2569, 0.8478], ["N", "2i", 0.1231, 0.2854, 0.5545]], "relaxed_in": "r²SCAN+rVV10", "starting_structure": "a measured one from the Crystallography Open Database"}, "values": {"r²SCAN_gap_without_the_coupling_eV": 0.64, "r²SCAN_gap_with_the_coupling_eV": 0.64, "valence_top_at": "Γ", "conduction_bottom_at": "zone-boundary point k = (0, 0, 0.5)", "valence_spin_splitting_meV": 0, "valence_spin_splitting_coefficient_α_eV_Å": 0, "conduction_spin_splitting_meV": 0, "conduction_spin_splitting_coefficient_α_eV_Å": 0}, "ground_state": {"method": "r²SCAN+rVV10", "program": "dft", "energy_above_hull_meV_per_atom": 216, "magnetic_order": "none"}, "notes_on_the_results": {"notes": ["Without the coupling, neither edge is a threefold level that lies clear of the other bands, so no split-off energy is given.", "The remaining notes are on the crystal's structure and ground state.", "Its volume ends 7% smaller than in the measured structure from which it began. The calculation leaves out thermal and zero-point expansion.", "In our tests on crystals of molecules, so narrow a gap in r²SCAN+rVV10 was typically 25 to 40% narrower than HSE06's, which may itself be too narrow."]}, "run_times": {"this_property": ["r²SCAN single point, 2 runs (48 atoms): 10 s (24 k-points) and 16 s (96 k-points) on 16 vCPUs (AMD EPYC).", "r²SCAN single point with band energies, 2 runs (48 atoms, 48 k-points): 14 s (bands at 30 k-points) and 46 s (bands at 189 k-points) on 16 vCPUs (AMD EPYC).", "r²SCAN+SOC single point with band energies (48 atoms, 36 k-points, with a search for the band edges over many further k-points): 30 s on 16 vCPUs (AMD EPYC).", "Together these used 31 vCPU-minutes."]}}